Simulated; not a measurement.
{"formula": "Cs2WO4", "space_group": "Pnma", "property": "surface energy and band edges", "of": {"face": "(0 0 1)", "termination": "O, with CsWO at 1.70 Å beneath it as cut"}, "method": {"name": "r²SCAN on a slab, with HSE06 for the band edges that are marked so", "program": "dft", "known_error": "In our tests on ten faces, ionisation energies were on average 0.4 eV off in HSE06 and 0.8 in r²SCAN, and up to 1.1 and 1.7 too low (MgO), and seven faces' affinities 0.3 and 0.4 eV off on average, and up to 0.9 and 1.2; the surface energy is untested."}, "notes": ["The band edges are the crystal's own, and leave out the face's states in the gap.", "The cut isn't flat, but goes round some atoms.", "The cut breaks 24.9 Cs–O (3.08 to 3.36 Å) bonds per nm², for the two new faces together.", "The slab is bare and stoichiometric. A learned potential (PET-OMat) chose its cut and starting positions, from which r²SCAN relaxed it, with its middle held. A reconstruction may have been missed.", "The values leave out spin–orbit coupling.", "The remaining notes are on the crystal's structure and ground state.", "In a wide-gap oxide of Ti, V, Nb, Ta, Mo or W, the gap in r²SCAN is typically 0 to 15% below the measured edge of absorption, by our tests."], "caution": "Some of these results are doubtful; see the notes after them.", "values": {"surface_energy_J_per_m2": 0.34, "ionisation_energy_eV": 7.06, "electron_affinity_eV": 1.53, "ionisation_energy_hse06_eV": 7.81, "electron_affinity_hse06_eV": 1.41, "gap_at_face_eV": 4.63, "filled_surface_states_above_valence_top_eV": 0.62, "empty_surface_states_below_conduction_bottom_eV": 0.28, "tensile_surface_stress_averaged_over_directions_N_per_m": -0.1, "outer_atoms_move_out_from_slab_middle_A": {"O": -0.79}}, "structure": {"cell": {"a": 8.555, "b": 6.575, "c": 11.686}, "sites": [["Cs", "4c", 0.0084, 0.25, 0.208], ["Cs", "4c", 0.3298, 0.25, 0.9163], ["W", "4c", 0.2767, 0.25, 0.5784], ["O", "4c", 0.2056, 0.25, 0.4348], ["O", "4c", 0.4845, 0.25, 0.5792], ["O", "8d", 0.2056, 0.0281, 0.6489]], "relaxed_in": "r²SCAN", "starting_structure": "a calculated one from the Materials Project", "slab": {"atoms": 56, "thickness_A": 23.4, "surface_cell": {"a": 6.57, "b": 8.55, "gamma": 90.0}}}, "ground_state": {"method": "r²SCAN", "program": "dft", "energy_above_hull_meV_per_atom": 0, "magnetic_order": "none"}, "notes_on_the_results": {"notes": ["Relaxing moves O atoms by up to 1.3 Å, so the values are of a face that has rearranged, and may no longer end as it was cut.", "Another cut of this face gives 0.2 J/m²."]}, "run_times": {"this_property": ["The learned potential PET-OMat, first guess at the structure, which DFT may not use (28 atoms): 9 s on 4 vCPUs (Intel Xeon).", "The learned potential PET-OMat, screening and relaxations of candidate slabs, 4 runs (at most 128 atoms): from 92 s (1 face) to 13 min (13 faces) on 16 vCPUs, summing to 23 min.", "r²SCAN relaxation in a fixed cell, 10 runs (6 k-points, cell with vacuum): from 18 s (28 atoms, 4 steps) to 91 s (84 atoms, 9 steps) on 16 vCPUs, summing to 7.2 min.", "r²SCAN single point, 8 runs: from 22 s (28 atoms, 4 k-points, cell with vacuum) to 79 s (28 atoms, 12 k-points, cell with vacuum) on 4 vCPUs, summing to 5.4 min.", "r²SCAN single point, 10 runs (cell with vacuum): from 13 s (28 atoms, 12 k-points) to 76 s (84 atoms, 8 k-points) on 16 vCPUs (AMD EPYC), summing to 6.0 min.", "r²SCAN single point with band energies, 5 runs (cell with vacuum): from 43 s (56 atoms, 12 k-points, bands at 16 k-points) to 2.1 min (84 atoms, 8 k-points, bands at 14 k-points) on 16 vCPUs (AMD EPYC), summing to 7.7 min.", "r²SCAN single point with band energies, 2 runs (28 atoms, bands at 1 k-point): 16 s (12 k-points) and 20 s (18 k-points) on 4 vCPUs (AMD EPYC).", "HSE06 single point with band energies (28 atoms, 12 k-points, bands at 4 k-points): 23 s on 32 vCPUs (AMD EPYC).", "HSE06 single point, 5 runs (cell with vacuum): from 26 s (28 atoms, 4 k-points) to 97 s (56 atoms, 4 k-points) on 16 vCPUs (AMD EPYC), summing to 4.3 min.", "Together these used 13 vCPU-hours.", "These runs were for 5 cuts of its faces together."]}}